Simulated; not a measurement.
{"formula": "V4W2Zn3C3", "space_group": "C2/c", "property": "orbital make-up of the electronic states", "method": {"name": "r²SCAN, with Löwdin's projections of the states", "program": "our DFT code", "known_error": "In our tests on 61 crystals, our DFT code and VASP agreed within 0.05 eV on a centre and 1 point on a share nine times in ten, but another choice of orbitals often changes a share by 10 to 60% of itself, and typically moves a centre by 0.1 eV, or by 0.3 for an early metal's d and 0.7 for a metal's p."}, "notes": ["Our DFT code projects the states on free atoms' orbitals, made orthogonal by Löwdin's method, and our own script averages over energy, so counts and shares are approximate.", "A shell's centre is the mean energy of the middle 80% of its filled states, over all its element's atoms, and its marks are the means around their 10% and 90% points. Its count includes its share of the bonds, so a formally empty shell has one too.", "In our tests against measurement (in arXiv:1505.05245 and arXiv:2007.11150), r²SCAN put the d states of Zn and Cd 1.6 to 3.2 eV too high.", "Energies are from the Fermi level, and states are counted down to −17 eV. A shell may have gaps between its marks, so its centre is a mean and needn't be a level. Weight in a distant band can pull a mark far out, and the centre too.", "Densities of states are of both spins, and are converged to about 5%, except beside narrow peaks and in dips. Those at the Fermi level are averaged over about 0.1 eV, so beside a steep edge they take in its tail.", "The rest of the states lies in shells that aren't named, such as most elements' outer s, or in no orbital, as between the atoms. Most metals' empty p shells aren't projected on, so their neighbours' counts and shares take in part of that weight.", "These states are calculated without spin–orbit coupling, which would split W 5d."], "values": {"filled_shells": {"V 3d": {"electrons_per_atom": 4.0, "centre_eV": -2.61, "lower_mark_eV": -6.7, "upper_mark_eV": -0.5}, "W 5d": {"electrons_per_atom": 5.0, "centre_eV": -3.64, "lower_mark_eV": -8.4, "upper_mark_eV": -0.9}, "Zn 3d": {"electrons_per_atom": 9.9, "centre_eV": -7.21, "lower_mark_eV": -7.6, "upper_mark_eV": -6.8}, "C 2p": {"electrons_per_atom": 3.3, "centre_eV": -5.35, "lower_mark_eV": -7.1, "upper_mark_eV": -3.5}}, "states_at_the_fermi_level_per_eV_per_atom": 0.41, "mean_states_per_eV_per_atom_in_ranges_from_the_fermi_level": {"−1.5 to 0 eV": 0.51, "−0.3 to 0 eV": 0.32, "0 to 0.3 eV": 0.57, "0 to 1.5 eV": 0.66}, "shares_at_the_fermi_level_percent": {"V 3d": 66, "W 5d": 22, "C 2p": 3, "Zn 3d": 1, "the rest": 9}, "states_at_the_fermi_level_per_eV_per_atom_of_its_element": {"V 3d": 0.81, "W 5d": 0.53, "Zn 3d": 0.02, "C 2p": 0.044}}, "structure": {"cell": {"a": 8.841, "b": 5.108, "c": 13.314, "beta": 102.8}, "sites": [["V", "8f", 0.1108, 0.0844, 0.0825], ["V", "8f", 0.2229, 0.0825, 0.4175], ["W", "8f", 0.0527, 0.4169, 0.9095], ["Zn", "4e", 0, 0.9485, 0.25], ["Zn", "8f", 0.1832, 0.3998, 0.2505], ["C", "4c", 0.25, 0.25, 0], ["C", "8f", 0.0848, 0.246, 0.5]], "relaxed_in": "r²SCAN", "starting_structure": "a calculated one from the Open Quantum Materials Database"}, "ground_state": {"method": "r²SCAN", "program": "our DFT code", "energy_above_hull_meV_per_atom": 99, "magnetic_order": "none"}, "notes_on_the_results": {"notes": ["Within 1.5 eV of the Fermi level the density of states, per eV and atom and averaged over about 0.1 eV, is highest (1.07) at the upper end of that range. Within 1.5 eV of the Fermi level it is lowest (0.29) at −0.25 eV."]}, "run_times": {"this_property": ["Our DFT code, r²SCAN single point with density of states (24 atoms, 8×8×8 k-mesh, 15×15×15 k-mesh for the density of states): 5.8 min on 16 vCPUs (Intel Xeon)."]}}